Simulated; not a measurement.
{"material": "amorphous Al₆₂Zr₂₄Mg₁₄ oxide", "nominal_atomic_percent": {"Al": 24.31, "Mg": 5.49, "O": 60.78, "Zr": 9.41}, "how_its_cells_were_made": "The learned potential PET-MAD-S 1.6 cooled 6 melts of about 99 atoms (starting temperature 3400 to 4400 K) at 74 to 96 K/ps, with its pressure corrected to DFT's, to 45% of their starting temperature, and then to 300 K in a few ps. VASP, in r²SCAN+rVV10 without spin, then relaxed each glass's atoms and volume at 0 K. Springs kept the hot anions from pairing. So fast a quench leaves more disorder than a real glass has, and the composition may really crystallise or unmix.", "cell": "Number 6 of 6. One cell's values scatter about the glass's.", "atoms_in_the_cell": {"Al": 24, "Mg": 6, "O": 60, "Zr": 9}, "structure": {"method": "A learned potential's quench, last relaxed in r²SCAN+rVV10 by our DFT code.", "cubic_cell_side_angstrom": 10.489, "positions_angstrom": {"Al": [[9.67, 8.65, 9.64], [6.24, 4.42, 9.22], [10.36, 4.63, 5.62], [6.42, 9.09, 9.56], [0.72, 1.56, 4.94], [8.71, 6.36, 7.73], [4.38, 7.59, 0.9], [3.16, 0.57, 5.61], [5.68, 1.23, 2.23], [5.11, 5.11, 4.72], [7.13, 7.68, 4.98], [8.04, 4.07, 3.57], [5.78, 6.48, 7.47], [8.78, 0.84, 9.19], [3.24, 2.94, 3.49], [0.36, 8.85, 1.86], [0.57, 6.21, 0.15], [3.22, 6.23, 8.93], [4.4, 2.89, 7.25], [2.02, 6.95, 5.98], [3.77, 8.79, 8.24], [7.92, 2.74, 0.73], [8.75, 1.91, 6.07], [8.16, 5.53, 0.86]], "Mg": [[5.27, 4.4, 1.67], [2.21, 4.09, 0.58], [8.73, 0.5, 3.5], [3.16, 10.11, 2.17], [9.73, 6.77, 3.53], [6.04, 2.38, 5.04]], "O": [[9.44, 5.65, 10.05], [3.25, 7.16, 4.73], [3.65, 7.72, 9.8], [4.74, 5.41, 8.51], [3.6, 10.29, 4.06], [9.81, 5.03, 7.3], [0.33, 7.95, 0.29], [2.25, 9.62, 8.49], [9.63, 7.82, 8.12], [1.46, 0.5, 6.26], [4.9, 10.24, 8.96], [7.12, 1.55, 6.55], [6.9, 0.07, 2.75], [10.17, 10.26, 9.14], [4.02, 3.5, 0.36], [9.3, 9.6, 2.08], [1.18, 5.49, 1.63], [8.52, 4.01, 1.82], [7.97, 2.49, 4.37], [3.58, 8.24, 2.36], [9.19, 5.11, 4.4], [7.4, 10.39, 8.64], [0.75, 8.13, 5.82], [5.82, 8.54, 0.68], [5.69, 6.57, 5.67], [0.89, 7.68, 3.01], [6.38, 4.69, 3.55], [1.37, 10.23, 1.65], [5.05, 3.93, 5.99], [8.68, 8.32, 4.28], [3.99, 9.49, 6.46], [4.45, 0.58, 1.18], [7.18, 5.57, 8.12], [2.13, 1.3, 10.26], [3.95, 5.97, 1.42], [7.91, 3.47, 9.6], [6.32, 2.45, 1.18], [1.32, 5.5, 5.3], [9.01, 1.43, 0.39], [8.14, 7.23, 6.34], [8.05, 8.61, 10.32], [3.66, 4.68, 3.69], [5.77, 8.13, 8.13], [0.47, 3.23, 10.38], [4.87, 2.24, 3.43], [2.99, 7.13, 7.44], [9.47, 1.97, 7.96], [1.76, 5.5, 9.54], [9.42, 0.34, 5.48], [5.48, 2.85, 8.66], [6.42, 9.25, 5.55], [2.11, 2.77, 2.14], [0.0, 1.46, 3.29], [6.51, 5.25, 0.32], [8.47, 6.79, 1.99], [10.29, 2.88, 5.72], [4.63, 1.4, 6.25], [6.17, 7.8, 3.44], [2.42, 2.11, 4.77], [2.96, 2.27, 8.08]], "Zr": [[4.12, 1.75, 10.01], [7.51, 8.64, 1.97], [5.95, 10.48, 7.08], [2.55, 6.39, 2.88], [9.56, 8.84, 6.13], [9.78, 3.79, 8.96], [0.68, 1.61, 1.37], [1.43, 0.77, 8.36], [4.57, 8.64, 4.51]]}}, "density": {"method": "The volume that VASP's r²SCAN+rVV10 gave after the learned potential's quench.", "known_error": "It was 4% from the measured density (root mean square) in 45 oxide glasses and dense films.", "g_per_cm3": 3.7}, "thermal_conductivity": {"method": "Calculated by the harmonic theory of Allen and Feldman, in r²SCAN+rVV10 without spin, by our plane-wave PAW DFT code. That relaxed the cell's atoms again at its volume, to 0.003 eV/Å, and found its force constants by perturbation theory, at 500 eV and Γ. They were interpolated to 4×4×4 wavevectors, with the long-ranged forces of the Born charges. A mode's diffusivity sums its couplings to the others by the heat flux, and we gave that sum's delta function a Gaussian's standard deviation of 1.4 meV, which is four spacings of the lower half of the modes. The modes have Bose–Einstein statistics, and the structure is frozen at every temperature. Anharmonicity, the long free paths of sound waves, any electrons' heat and a film's interfaces are left out.", "known_error": "It usually reads low, and it failed its check on films. For about 55 bulk oxide glasses at room temperature, it gave a median 0.8 of the measured value, and 0.65 to 1.1 for eight in ten. About a quarter of those were measured as diffusivities, which we multiplied by our own heat capacities. For 19 oxide and nitride films the median was 0.8 too, but that range was 0.5 to 1.6, and it predicted the changes between one laboratory's films no better than assuming none. In–Zn and In–Ga–Zn oxides read 0.45 to 0.75, and no oxide of Hf or Zr could be checked. Other temperatures are nearly unchecked, and the cold values can be much lower still, as Si₃N₄'s was at 100 K.", "at_300_k_w_per_m_k": 1.2, "along_x_y_and_z_at_300_k_w_per_m_k": [1.25, 1.15, 1.2], "by_temperature_w_per_m_k": {"100 K": 0.513, "150 K": 0.771, "200 K": 0.962, "250 K": 1.1, "300 K": 1.2, "400 K": 1.33, "500 K": 1.4, "600 K": 1.45}}, "dielectric_response": {"method": "Perturbation theory in r²SCAN+rVV10 by our DFT code, on a shifted 2×2×2 mesh, with the ions' part from the harmonic modes at Γ. One soft mode can dominate that part in a cell.", "known_error": "These weren't themselves checked against measurements. In 356 oxide cells both constants were a median 2% above those of a method in VASP, whose static constant erred by about 25% against measured oxides. That one was 1.6 to 1.8 times too high for five of nine films with much La or Zr, and only 0.4 to 0.6 of the four highest measured constants, those of Nb₂O₅, SrTa₂O₆, LaLuO₃ and a bismuth borate.", "electronic_dielectric_constant": 3.23, "static_dielectric_constant": 10.5, "mean_born_charges_e": {"Al": 2.8, "Mg": 2.06, "O": -2.0, "Zr": 4.5}}, "run_times": ["r²SCAN+rVV10 relaxation, perturbation theory with a field and Allen–Feldman sums in our DFT code (99 atoms): 460 s on 16 vCPUs (AMD EPYC)."]}